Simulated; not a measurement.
{"formula": "MgInF5", "space_group": "C2/c", "property": "Seebeck coefficient against doping and temperature", "of": {"carriers": "holes"}, "method": {"name": "Boltzmann equation at a constant relaxation time, on HSE06's bands with spin–orbit coupling, as our own script fitted them to its levels and r²SCAN's", "program": "The DFT code and BoltzTraP2 26.3.1", "known_error": "In our only tests with gaps over 1 eV in r²SCAN, on three oxides and TiCoSb, whose gaps reach 2.2 eV, it fell short of all 14 measured coefficients, typically by a third."}, "notes": ["BoltzTraP2 interpolated the bands from 125 k-points that symmetry leaves distinct, and misses further points near the edges by about 1 meV.", "Each mass is that of one parabolic band with as many holes and the same conductivity or Seebeck coefficient.", "The values without an axis are for grains of all orientations side by side. In so low a symmetry the axes are the conductivity's principal ones, which are found anew at each doping and temperature.", "While one sign of carrier conducts, the coefficient depends on how the relaxation time changes with energy, and not on its length. The second set of values has scattering in proportion to the density of states, which in doped crystals missed measurements by more, nearly always falling short, and sometimes had the wrong sign.", "Doping only moves the Fermi level in the static crystal's bands, which is crude at 10²¹ per cm³. Phonon drag and polarons are left out, and whether the crystal can be so doped or so heated isn't calculated.", "The remaining notes are on the crystal's structure and ground state.", "The gap of a halide in r²SCAN is typically 25 to 35% too narrow, by our tests."], "caution": "Some of these results are doubtful; see the notes after them.", "values": {"net_doping_per_cm3": [1e+18, 1e+19, 1e+20, 1e+21], "seebeck_coefficient_microvolt_per_K": {"300 K": [764, 566, 370, 184], "600 K": [848, 650, 452, 256], "900 K": [894, 696, 498, 301]}, "seebeck_coefficient_with_scattering_by_density_of_states_microvolt_per_K": {"300 K": [668, 470, 275, 107], "600 K": [782, 584, 386, 195], "900 K": [841, 643, 445, 249]}, "seebeck_coefficient_by_axis_microvolt_per_K": {"best conducting": {"300 K": [772, 574, 377, 190], "600 K": [847, 649, 451, 254], "900 K": [889, 690, 492, 294]}, "second": {"300 K": [748, 550, 354, 172], "600 K": [846, 648, 450, 256], "900 K": [898, 700, 501, 305]}, "third": {"300 K": [757, 559, 362, 172], "600 K": [856, 658, 460, 267], "900 K": [917, 719, 521, 326]}}, "conductivity_over_relaxation_time_1e18_per_ohm_m_s": {"300 K": [0.0044, 0.044, 0.43, 3.8], "600 K": [0.0025, 0.025, 0.25, 2.4], "900 K": [0.0018, 0.018, 0.17, 1.7]}, "conductivity_over_relaxation_time_by_axis_1e18_per_ohm_m_s": {"best conducting": {"300 K": [0.0082, 0.082, 0.81, 7.3], "600 K": [0.005, 0.049, 0.49, 4.6], "900 K": [0.0034, 0.034, 0.33, 3.2]}, "second": {"300 K": [0.0035, 0.035, 0.34, 2.8], "600 K": [0.0019, 0.019, 0.19, 1.7], "900 K": [0.0013, 0.013, 0.13, 1.2]}, "third": {"300 K": [0.0014, 0.014, 0.14, 1.2], "600 K": [0.00082, 0.0082, 0.081, 0.76], "900 K": [0.0006, 0.006, 0.06, 0.58]}}, "fermi_level_below_the_valence_band_top_eV": {"300 K": [-0.16, -0.1, -0.04, 0.02], "600 K": [-0.4, -0.28, -0.16, -0.04], "900 K": [-0.66, -0.48, -0.3, -0.12]}, "conductivity_mass_in_electron_masses": {"300 K": [6.5, 6.5, 6.6, 7.5], "600 K": [11, 11, 11, 12], "900 K": [16, 16, 16, 17]}, "seebeck_mass_in_electron_masses": {"300 K": [8.1, 8.1, 8.2, 8.3], "600 K": [7.8, 7.8, 7.8, 7.7], "900 K": [7.4, 7.4, 7.4, 7.3]}, "highest_power_factor_over_relaxation_time_1e10_W_per_m_K2_s": {"300 K": 13, "600 K": 16, "900 K": 15}, "doping_at_that_power_factor_per_cm3": {"300 K": 1e+21, "600 K": 1e+21, "900 K": 1e+21}, "seebeck_coefficient_at_that_power_factor_microvolt_per_K": {"300 K": 184, "600 K": 256, "900 K": 301}, "gap_of_these_bands_eV": 7.07}, "structure": {"cell": {"a": 8.659, "b": 6.379, "c": 7.274, "beta": 114.39}, "sites": [["Mg", "4a", 0, 0, 0], ["In", "4e", 0, 0.4472, 0.25], ["F", "4e", 0, 0.1085, 0.25], ["F", "8f", 0.0168, 0.3102, 0.9618], ["F", "8f", 0.2452, 0.0404, 0.6316]], "relaxed_in": "r²SCAN", "starting_structure": "a calculated one from the Alexandria database"}, "ground_state": {"method": "r²SCAN", "program": "dft", "energy_above_hull_meV_per_atom": 21, "magnetic_order": "none"}, "notes_on_the_results": {"notes": ["The holes are so heavy that they may hop rather than move in bands, which the calculation assumes.", "The bands are r²SCAN's, corrected by a fit to HSE06's own levels at 42 k-points. Near the edges the fit misses a point that is left out of it by about 5 meV, on average.", "The bands have a gap of 7.07 eV, against a gap of 5.60 eV in r²SCAN with spin–orbit coupling.", "Within 0.3 eV of their top, the valence bands have maxima at Γ (one valley), at the zone-boundary point k = (0.5, 0.5, 0) (2 valleys, 0.03 eV lower), at the zone-boundary point k = (0, 0, 0.5) (one valley, 0.14 eV lower), at the zone-boundary point k = (0, 0, 0.5) (one valley, 0.17 eV lower) and further off at other points. Here k is in the reciprocal axes of the conventional cell. Valleys with a barrier of under 15 meV between them count as one.", "The highest power factor is sought among the dopings of 10¹⁷ to 10²¹ per cm³ that give the coefficient the carriers' own sign, and leave the Fermi level within 0.5 eV of the gap. At 300, 600 and 900 K it is still rising at one of those limits."]}, "run_times": {"this_property": ["r²SCAN+SOC single point with band energies, 5 runs (14 atoms, 60 k-points): from 9 s (bands at 8 k-points) to 24 s (bands at 72 k-points) on 16 vCPUs (Intel Xeon), summing to 75 s.", "Gaussian-process model of a hybrid's correction to the bands, 3 runs: 1 s each on 4 vCPUs, summing to 3 s.", "HSE06+SOC single point with band energies, 2 runs (14 atoms, 18 k-points, light settings): 52 s (bands at 19 k-points) and 96 s (bands at 15 k-points) on 16 vCPUs.", "BoltzTraP2, band interpolation and Boltzmann transport (14 atoms, 17 bands, 125 irreducible k-points): 6 s on 4 vCPUs (AMD EPYC).", "BoltzTraP2, band interpolation and search for valleys (14 atoms, 17 bands, 125 irreducible k-points): 3 s on 4 vCPUs (AMD EPYC).", "Together these used 60 vCPU-minutes."]}}